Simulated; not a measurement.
{"formula": "RuIn3", "space_group": "P4_2/mnm", "property": "point defect", "of": {"defect": "C on In's site", "site": ["In", "4c", 0, 0.5, 0]}, "method": {"name": "HSE06 supercell at one k-point, with the atoms held where r²SCAN left them after a search in PBEsol, and corrected for its size", "program": "VASP 6.6.1, with our DFT code for the band gap and the permittivities, our DFT code for the step to the valence-band top, and pydefect 0.10.1 for the correction", "known_error": "Twenty donors' levels were 0.13 eV from measured ones on average, but the eight deeper than 0.1 eV were 0.3 off and the worst 1.2. Any check of this hybrid's levels against measurement, here or in the notes, used r²SCAN's step from the supercell's highest filled level to the valence-band top. None was repeated with the hybrid's own step, which is used here. That step is calculated in our DFT code, and is taken to be the same in VASP."}, "notes": ["Charges from +1 to −1 were calculated, in a supercell of 48 atoms whose images lie 9.9 Å apart. There, at one mean-value k-point, away from Γ, VASP relaxed eleven defect structures with PBEsol, and then, with r²SCAN, the best at each charge that the defect held. A relaxation stops, often at its first step in the second functional, once it is predicted to gain under 4 meV more in the first or 8 meV in the second, and that gain is counted. One that runs out of steps may have up to 50 meV left. The size correction (after Kumagai and Oba) uses a static permittivity of 35 to 39 by axis. Of two sites it is on the one that is lowest at a charge of +1, by 0.58 eV in PBEsol. Its other charges were started only there, and on another site its levels may differ.", "Only the nearest neighbours are listed, so longer bonds may be left out.", "The remaining notes are on the crystal's structure and ground state.", "In an intermetallic compound, boride, carbide or silicide of a transition metal, the gap in r²SCAN can be too wide as well as too narrow."], "caution": "Some of these results are doubtful; see the notes after them.", "structure": {"cell": {"a": 7.023, "c": 7.298}, "sites": [["Ru", "4f", 0.1561, 0.1561, 0], ["In", "4c", 0, 0.5, 0], ["In", "8j", 0.3449, 0.3449, 0.2636]], "relaxed_in": "r²SCAN", "starting_structure": "a calculated one from the Materials Project"}, "values": {"host_band_gap_eV": 0.56, "stable_charges": [1, 0], "further_charges_may_be_stable": true, "transition_levels": [{"charges": "+1/0", "above_valence_band_eV": null, "below_conduction_band_eV": null}]}, "ground_state": {"method": "r²SCAN", "program": "our DFT code", "energy_above_hull_meV_per_atom": 0, "magnetic_order": "none"}, "notes_on_the_results": {"notes": ["VASP then ran HSE06 on two of the defect's structures and on the perfect cell, with the atoms held. Those are the states that were stable in r²SCAN or might become so, and the hybrid hasn't tested any other charge. The valence-band top is the perfect cell's highest level, moved by HSE06's own step from its k-point to the true top, and the gap of 0.6 eV is HSE06's by our DFT code. The step from the perfect cell's highest filled level to the valence-band top is 0.44 eV, by two HSE06 runs in our DFT code on r²SCAN's structures: the perfect supercell at its one k-point, and the crystal's own cell on a k-mesh. Having only one k-point shifts that level, usually downwards through the exact exchange, and counting the step from it cancels that error.", "As the Fermi level rises through the gap, the defect's charge goes from +1 to 0. (+1/0) isn't settled: at a charge of 0, the search for a trapped electron found only one that is spread over many atoms, whose depth this method can't give. It isn't known whether the defect can turn negative.", "Counting from the valence-band top, the study from r²SCAN's energies, in the same gap, has (+1/0) not settled.", "At a charge of +1, it has 2 Ru at 1.85 to 1.92 Å and 4 In at 3.07 to 3.26 Å, where In had 2 Ru at 2.65 Å and 4 In at 3.17 Å, and one Ru atom has moved 0.9 Å towards the defect's site.", "In HSE06 some of the charge is in a band at a charge of 0, so that state is left out.", "These further numbers aren't settled. A state at a charge of 0 isn't counted, since some of the charge is in a band. If it is counted, then by HSE06's own states, at +1 and 0, (+1/0) lies 0.18 eV below the conduction-band bottom. The energy of so spread an electron depends on the cell. At its one k-point, the perfect crystal's lowest empty level lies 0.21 eV above the conduction-band bottom, and the electron gains up to 0.12 eV by exchange with itself."]}, "run_times": {"this_property": ["Our DFT code, r²SCAN single point (16 atoms, 36 k-points): 10 s on 4 vCPUs (AMD EPYC).", "Our DFT code, HSE06 single point with band energies (16 atoms, 54 k-points, bands at 7 k-points): 4.2 min on 16 vCPUs (AMD EPYC).", "Our DFT code, r²SCAN single point with band energies (16 atoms, 54 k-points, bands at 4 k-points): 9 s on 4 vCPUs (AMD EPYC).", "Our DFT code, r²SCAN DFPT Γ-point phonons, permittivity and Born charges with their ground state (16 atoms, 108 k-points, 108-point k-mesh for the density and further k-points of its own for the field's response): 2.0 min on 16 vCPUs (AMD EPYC).", "pydefect, finite-size charge corrections, 11 runs: 2 to 3 s each on 4 vCPUs, summing to 23 s.", "Our DFT code, HSE06 single point of the perfect supercell for the step to the valence-band top (48 atoms, 1 k-point): 44 s on 16 vCPUs (Intel Xeon).", "Our DFT code, HSE06 single point with band edges for the step to the valence-band top (16 atoms, 64 k-points): 29 s on 16 vCPUs (Intel Xeon).", "Its runs, timed or not, include those on the perfect crystal, and the semilocal search for the defect's structures."]}}